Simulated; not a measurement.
{"step": "CH2CHCH2* + O* → CH2CCH2* + OH*", "face": "Ir(111)", "about": "Part of a network of reactions for the thermal atomic layer deposition of Ir on itself. The slab was cut from the crystal at rev-vdW-DF2's lattice (a = 3.859 Å), and is 11.1 Å thick, with its lowest 67% of atoms held. In rev-vdW-DF2's tests of this slab with Cl, CO and an adatom, a finer k-mesh than the energies' moved an energy of adsorption by up to 0.02 eV (1.0%), a wider cell (where the site was the same) by 0.05 eV (2.3%), and more held layers by 0.06 eV (2.9%), where the percentages are of those energies' mean size.", "method": "Plane-wave PAW DFT in our DFT code. rev-vdW-DF2 made the structures and vibrations, from starts that learned potentials proposed, and r²SCAN+rVV10, optB88-vdW and RPBE are single points on those structures. optB88-vdW is close kin to rev-vdW-DF2, so their agreement shows little, and RPBE has no dispersion, so it binds large fragments too weakly. A star marks what is adsorbed. Each fragment is alone in its cell on a clean face, where a film that grows is crowded and rough. Energies are electronic, with no zero-point energy unless they say so. The slab is Ir96, with its lowest 64 atoms held, in a cell of 1.03 nm² by 27.5 Å, with a dipole correction. Its k-mesh is 2×2 shifted for structures and 3×3 shifted for energies, which are extrapolated from a Gaussian smearing of 0.2 eV. Each energy had a search for lower electronic states. rev-vdW-DF2's also tested for a magnet, and the other methods have spin only where it found one. Wavenumbers are with the slab held still, so by the reduced mass the stretch of a bond to one of its atoms is too low, by up to about half where that atom is much the lighter. Reactants and products are each at their lowest found, and apart, from runs that aren't among those timed here. Atoms count as bonded within 1.22 times the sum of their covalent radii plus 0.1 Å, and hollows of different stacking aren't told apart.", "search": "The learned potential PET-MAD began 18 scans and 40 guesses with the bonds half made, and refined the lowest, which it also tried at 24 other places. Another learned potential climbed from 32 copies of the lowest tops. DFT tried 2 of the lowest paths, and a lower one may exist. Moves between sites and conformers are taken to be faster than the step. One calculator jumped between all these structures, which is the likely cause of any warning on its trajectory's energy.", "known_errors": ["Against 15 barriers of small molecules on Ru, Rh, Ir and NiAl, derived from measurements (three are those of functionals that match molecular beams, one of them RPBE), the mean absolute error was 0.41 eV (46% of the mean size) in rev-vdW-DF2, 0.50 (55%) in r²SCAN+rVV10, 0.35 (39%) in optB88-vdW and 0.16 (18%) in RPBE. On average rev-vdW-DF2 put the 7 from the gas 0.56 eV (77%) too low, the 5 splittings on the surface 0.29 eV (31%) too low and the 3 recombinations 0.28 eV (22%) too high. In rev-vdW-DF2, 29 differences between them of over 0.2 eV (0.87 on average) were 58% off, and 86% had the right sign. So rev-vdW-DF2 missed our pass mark (0.2 eV and 25%, with differences under 50% off and 85% right in sign). RPBE met it. Trends between faces are barely tested. No measured case had a halogen, a precursor or a large ligand, or was on Mo or a silicide.", "A random 162 steps were searched again on PET-MAD alone, about three times as hard and from another seed. In rev-vdW-DF2 its top was over 0.1 eV lower (about 14% of a typical barrier) in 24, and that much higher in 11. Only 10 of the lower ones were converged saddles that lead to the products, and those were at most 0.5 eV lower.", "As a test of the program alone, VASP made r²SCAN+rVV10 single points on the same structures for 1099 steps of smaller fragments without spin. Its barriers differed from our DFT code's by a mean 0.004 eV (0.6% of their mean size), and by at most 0.03."], "outcome": "The top is a saddle that was converged on DFT's forces, with a negative curvature along its mode. DFT relaxations from its two sides gave the structures before and after it. Those could stop at 0.05 eV/Å, so either may be a shelf and no true minimum.", "top_above_the_reactants_eV": {"rev-vdW-DF2": 1.39, "r²SCAN+rVV10": 1.48, "optB88-vdW": 1.49, "RPBE": 1.49, "range": "0.10 eV, 7% of their mean size (0.10 eV without RPBE)"}, "reaction_energy_eV": {"rev-vdW-DF2": 0.21, "r²SCAN+rVV10": 0.18, "optB88-vdW": 0.27, "RPBE": 0.22, "range": "0.09 eV, 41% of their mean size (0.09 eV without RPBE)", "signs": "agree"}, "rates": {"about": "By transition-state theory, at kT/h over the highest in free energy of the top and the two sides, with no tunnelling, diffusion or count of equivalent paths. Where two fragments meet, a constant is per site, and is to be multiplied by both coverages. The adsorbate's atoms vibrate harmonically on a rigid slab, with imaginary modes and those under 50 cm⁻¹ raised to that, which understates the entropy of what is loosely bound.", "°C": [200, 300, 400], "forward": {"rev-vdW-DF2_zero_point_change_to_the_top_eV": -0.16, "rev-vdW-DF2_prefactor_over_the_top_at_300_°C_per_s": "2.6e+12", "log10_rate_constant_per_s": {"rev-vdW-DF2": [-0.7, 1.6, 3.3], "r²SCAN+rVV10": [-1.7, 0.8, 2.6], "optB88-vdW": [-1.8, 0.8, 2.5], "RPBE": [-1.8, 0.7, 2.5], "range": [1.1, 0.9, 0.8], "range_without_RPBE": [1.1, 0.8, 0.8]}}, "backward": {"rev-vdW-DF2_zero_point_change_to_the_top_eV": -0.14, "rev-vdW-DF2_prefactor_over_the_top_at_300_°C_per_s": "4.4e+12", "log10_rate_constant_per_s": {"rev-vdW-DF2": [1.5, 3.4, 4.8], "r²SCAN+rVV10": [0.3, 2.4, 4.0], "optB88-vdW": [1.1, 3.1, 4.6], "RPBE": [0.6, 2.7, 4.2], "range": [1.2, 1.0, 0.8], "range_without_RPBE": [1.2, 1.0, 0.8]}}}, "in_rev-vdW-DF2": {"apart": {"CH2CHCH2*": "C to 1 Ir (×2)", "O*": "O to 3 Ir", "CH2CCH2*": "C to 1 Ir (×2); C to 2 Ir", "OH*": "O to 2 Ir"}, "along_the_path": {"before": {"eV_against_the_top_on_the_structures_mesh": -1.37, "parting_C4–H5_Å": 1.09, "forming_H5–O9_Å": 2.34, "bonded": "C to 1 Ir (×2); O to 3 Ir"}, "top": {"eV_against_the_top_on_the_structures_mesh": 0.0, "parting_C4–H5_Å": 1.42, "forming_H5–O9_Å": 1.39, "bonded": "C to 1 Ir (×2); C to 2 Ir; O to 2 Ir"}, "after": {"eV_against_the_top_on_the_structures_mesh": -1.16, "parting_C4–H5_Å": 2.58, "forming_H5–O9_Å": 0.98, "bonded": "C to 1 Ir (×2); C to 3 Ir; O to 2 Ir"}}, "at_the_top": {"bonds_to_the_slab_Å": {"C1–Ir(s)": [2.14], "C4–Ir(s)": [2.22, 2.36], "C6–Ir(s)": [2.15], "O9–Ir(s)": [2.04, 2.1]}, "own_bonds_Å": {"C1–H2": 1.09, "C1–H3": 1.1, "C1–C4": 1.45, "C4–C6": 1.47, "C6–H7": 1.1, "C6–H8": 1.1}, "bader_charge_e": -0.78, "bader_charges_e": {"C1": -0.1, "H2": 0.06, "H3": 0.05, "C4": -0.29, "H5": 0.34, "C6": -0.09, "H7": 0.03, "H8": 0.04, "O9": -0.83}, "work_function_eV": {"clean": 5.75, "with_it": 5.19}, "d_band_centre_of_the_bonded_atoms_when_clean_eV": -2.13, "largest_move_of_a_slab_atom_Å": 0.12, "wavenumbers_cm-1": "1616i 131 164 208 287 331 363 422 446 487 547 734 762 908 942 981 1000 1080 1151 1227 1269 1404 1427 2957 2996 3031 3085", "structure_Å": "C1 0.00 0.00 2.22; H2 0.91 -0.55 2.49; H3 -0.17 0.90 2.82; C4 -1.19 -0.74 1.84; H5 -0.65 -2.06 1.82; C6 -2.50 -0.14 2.11; H7 -2.47 0.76 2.74; H8 -3.27 -0.85 2.44; O9 0.39 -2.96 1.60; Ir(s) -0.05 0.40 0.12; Ir(s) -1.53 -1.96 0.01; Ir(s) -2.88 0.41 0.07; Ir(s) -0.08 -4.34 0.09; Ir(s) 1.33 -2.04 0.04"}}, "run_times": ["a search for a fragment's poses with the learned potential PET-MAD (104 atoms): 536 s on 16 vCPUs (AMD EPYC).", "a search for a step's saddles with the learned potential PET-MAD (105 atoms): 2,657 s on 16 vCPUs (AMD EPYC).", "rev-vdW-DF2 search for a saddle and its ends in our DFT code, with the learned potential PET-MAD choosing the steps (105 atoms): 1,357 s on 16 vCPUs (AMD EPYC).", "rev-vdW-DF2 relaxation of a slab in our DFT code (96 atoms): 58 s on 16 vCPUs (AMD EPYC).", "rev-vdW-DF2 single point on a slab in our DFT code, with a search for lower electronic states, 3 runs (96 to 105 atoms): 30 to 634 s each on 16 vCPUs (AMD EPYC).", "r²SCAN+rVV10 single point on a slab in our DFT code, with a search for lower electronic states, 2 runs (96 to 105 atoms): 206 to 330 s each on 16 vCPUs (AMD EPYC).", "optB88-vdW single point on a slab in our DFT code, with a search for lower electronic states, 2 runs (96 to 105 atoms): 52 to 126 s each on 16 vCPUs (AMD EPYC).", "RPBE single point on a slab in our DFT code, with a search for lower electronic states, 2 runs (96 to 105 atoms): 39 to 84 s each on 16 vCPUs (AMD EPYC).", "searches for saddles and their ends with a learned potential, and not DFT (105 atoms): 15 s on one shared H100.", "rev-vdW-DF2 force constants of an adsorbate by finite differences in our DFT code, 2 runs (105 atoms): 768 to 779 s each on 16 vCPUs (AMD EPYC)."]}